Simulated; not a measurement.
{"property": "binding energies and charge levels of a defect pair", "host": "crystalline InGaZnO₄, with Ga and Zn ordered in rows", "formula": "InGaZnO4", "space_group": "P2/m", "defect": "Al on a site of Ga next to F on a site of O", "symbol": "Al_Ga–F_O", "method": "The defects' values and the gaps are calculated by DFT, and not measured. The main ones are the hybrid HSE06's, with PBE0's and r²SCAN's beside them where those were obtained. The program is the DFT code, a plane-wave PAW code, at 420 eV, with one mean-value k-point in each supercell. In every functional the cell is held at r²SCAN's lattice, and the host's sites and the distances between them are r²SCAN's. At each charge r²SCAN relaxed many starts in the small cell (sites, bonds made or broken, spins and random moves), and the best of those in the main cell. HSE06 then relaxed the best few at the charges that might be stable, with further starts where a carrier might settle on one atom. PBE0, whose gap is wider, relaxed HSE06's lowest states again. Charged cells have Kumagai and Oba's correction (Phys. Rev. B 89, 195205), by our own code, with the static permittivity. Band edges are the perfect crystal's in the same functional, a hybrid's from a coarse mesh plus r²SCAN's change to a fine one, and they aren't shifted to the measured gap. As a check of the size, r²SCAN's lowest structures were relaxed again in the large cell. There is no spin–orbit coupling, dispersion term or vibrational energy. Each run's spin is collinear and fixed. Open shells with no net spin were tried only on dangling bonds in a covalent crystal, or where some moments had turned over by themselves. Holes on separate anions were mostly tried only with parallel spins, so their net spin is undecided.", "known_error": "Against 60 measured levels of pairs, most of them in Si and none a deep one in an oxide, this method's HSE06 missed by 0.09 eV on average and by at most 0.42, so close levels or spins may be in the wrong order, and 14 of the 60 came out metastable or at or beyond a band's edge. Against 18 measured binding energies HSE06 missed by 0.21 eV on average and by at most 0.74, nearly always binding too strongly. Other functionals' values weren't checked against measurements. Levels in wide-gap oxides and nitrides are probably less sure, since they move with the share of exact exchange. The large cell moved about 95% of r²SCAN's levels and bindings by 0.09 eV or less, though it tends to move a layered host's further. Searching 61 defects again, with three times the random moves, found a lower state in HSE06 for 5 of them, by 0.2 to 0.5 eV, and at 7 of 183 stable charges.", "definitions": "The two parts are nearest neighbours of their kinds of site, and an interstitial lies beside its partner or on an atom beside it. A binding energy is the separate parts' energy less the pair's, so it's positive where they attract. At a fixed charge the parts share it in the cheapest way that their counted states allow, which may leave a hole (h⁺) or an electron (e⁻) to the crystal. At a given Fermi level each has its own stable charge, and electrons come and go at that level. A neutral defect is the lowest of its neutral state and its charged ones with their carriers given to the crystal, at the band's edge or self-trapped. Each charge has the lowest sites, shape and spin that were found for it, so a level may join states on unlike sites. Levels are thermodynamic. Stable charges, structures and unlabelled values are HSE06's. A level at or just beyond an edge is of a localised state, and may lie inside the real gap, above all where HSE06's is too narrow. Another functional's values are for the same charges, from its own valence band, and may lie outside its own gap. They're left out where no such state was obtained in it, or its lowest isn't counted. A state isn't counted if a carrier has over 30% of its weight spread on the far half of the atoms, so shallow, hydrogen-like levels are missing, and such a donor or acceptor shows as charged across the gap. Nor is one in which the host breaks down at an extreme charge, by joining its anions with more holes than the parts bring or by further atoms leaving their sites, though most that have a milder charge's shape do count, as do most pairs with v_O at +2. Such states weren't searched in full. A state's energy is its cell's less the perfect cell's, with its electrons exchanged at the valence band's top and no reservoir for its atoms. Its nearest atoms are in Å from its middle. An atom's moment is the spin in its share of the cell, which can be a neighbour's dangling bond's. A small v is a vacancy.", "notes_with_values_in_HSE06_unless_they_name_another_method": [], "band_gap_eV": {"HSE06": 2.98, "PBE0": 3.68, "r2SCAN": 1.78}, "binding_energies": {"at_fixed_charge": [{"reaction": "Al_Ga(0) + F_O(+1) → Al_Ga–F_O(+1)", "binding_eV": {"HSE06": 0.08, "PBE0": 0.08, "r2SCAN": 0.06, "r2SCAN_in_the_large_cell": 0.05}}], "by_fermi_level_in_HSE06": [{"fermi_level": "the valence band's top", "reaction": "Al_Ga(0) + F_O(+1) → Al_Ga–F_O(+1)", "binding_eV": {"HSE06": 0.08}}, {"fermi_level": "mid-gap", "reaction": "Al_Ga(0) + F_O(+1) → Al_Ga–F_O(+1)", "binding_eV": {"HSE06": 0.08}}, {"fermi_level": "the conduction band's bottom", "reaction": "Al_Ga(0) + F_O(+1) → Al_Ga–F_O(+1)", "binding_eV": {"HSE06": 0.08}}], "between_neutral_defects_in_HSE06": {"binding_eV": {"HSE06": 0.08}, "with_their_carriers_in_the_crystal": ["Al_Ga–F_O(+1)", "F_O(+1)"]}, "further_apart_in_r2SCAN": {"charge": 1, "about": "Some pairings beyond nearest neighbours, on the nearest pair's kinds of site, each relaxed once at its spin, with no search. A negative energy means that it's bound more strongly.", "pairings": [{"sites_apart_Å": 3.83, "energy_above_the_nearest_pair_eV": {"r2SCAN": 0.09}}, {"sites_apart_Å": 4.61, "energy_above_the_nearest_pair_eV": {"r2SCAN": 0.07}}, {"sites_apart_Å": 4.78, "energy_above_the_nearest_pair_eV": {"r2SCAN": 0.09}}]}}, "stable_charges_in_HSE06": [1], "charge_transition_levels": [], "parts_alone": {"Al_Ga": {"stable_charges_in_HSE06": [0], "charge_transition_levels": []}, "F_O": {"stable_charges_in_HSE06": [1], "charge_transition_levels": []}}, "states": [{"method": "HSE06", "charge": 1, "stable_for_fermi_levels_eV": [0.0, 2.98], "net_spin_μB": 0, "structure": "One Al lies on a 5-fold site of Ga, with 4 O at 1.77 to 1.91 Å and 1 F at 2.04 Å. One F lies on a 4-fold site of O, with 1 Al at 2.04 Å, 3 In at 2.39 to 2.44 Å and 6 O at 2.67 to 2.99 Å. Those two atoms are 2.04 Å apart.", "energy_eV": {"HSE06": 2998.78}, "of_which_Kumagai_Oba_correction_eV": 0.083, "nearest_atoms": ["Al 0.01 0.00 -1.02", "F -0.01 0.00 1.02", "O 1.54 0.89 -1.04", "O -1.53 0.94 -0.96", "O 0.04 -1.79 -0.96", "O 0.03 0.02 -2.93", "In -1.72 0.99 2.36", "In -0.01 -2.00 2.37", "In 1.75 1.01 2.38", "O -0.01 1.85 3.24", "O 1.60 -0.93 3.24", "Ga 1.63 0.94 -3.31", "O -1.62 -0.94 3.35"], "next_state_found": {"method": "HSE06", "higher_by_eV": {"HSE06": 0.1}, "net_spin_μB": 0, "structure": "One F lies 0.32 Å from a 4-fold site of O, with 1 Al at 1.81 Å, 2 Zn at 2.18 Å, 2 O at 2.55 to 2.58 Å and 1 Ga at 2.62 Å. One Al lies on a 5-fold site of Ga, with 4 O at 1.80 to 2.04 Å and 1 F at 1.81 Å. Those two atoms are 1.81 Å apart."}}], "search": {"charges_tried": [-1, 0, 1], "r2SCAN_relaxations_in_the_small_cell": 169, "r2SCAN_relaxations_in_the_main_cell": 6, "HSE06_relaxations": 3}, "host_crystal": {"lattice": "relaxed in r²SCAN", "primitive_cell_Å": ["6.6339 0.0247 0.0277", "-1.6478 2.8541 0.0000", "1.6985 0.9806 8.6079"], "atoms_Å": ["Ga 1.6543 2.8578 0.0470", "In 1.6927 2.8800 5.5759", "Ga 0.0327 1.9216 2.4968", "O 1.6350 2.8467 2.2002", "O 0.0520 1.9327 0.3436", "O 6.6606 1.9428 4.4664", "O 5.0066 0.9878 6.7130", "Zn 1.6929 0.9774 8.5639", "In 5.0097 2.8923 5.5897", "Zn 3.3403 1.9285 2.5878", "O 5.0529 2.9173 2.3209", "O 3.2680 1.8868 0.2505", "O 3.3670 1.9440 4.5695", "O 1.6662 0.9620 6.5822"], "static_permittivity_in_r2SCAN_xx_yy_zz": [9.2, 9.1, 17.2], "supercells": {"small": {"atoms": 84, "nearest_image_Å": 9.9}, "main": {"atoms": 168, "nearest_image_Å": 13.2, "matrix": [[-2, -3, 1], [0, 3, -1], [-1, -3, -1]], "k_point": [0.147, 0.187, -0.292]}, "large": {"atoms": 336, "nearest_image_Å": 17.3}}}, "run_times": ["search of many r²SCAN relaxations, four at a time, in the small cell, 6 runs (84 atoms): 358 to 1,212 s each on 16 vCPUs (AMD EPYC).", "r²SCAN relaxation, in the main cell, 10 runs: 59 to 151 s each on 8 vCPUs (AMD EPYC).", "HSE06 band edges, in the primitive cell (14 atoms): 20 s on 32 vCPUs (AMD EPYC).", "r²SCAN band edges, in the primitive cell, 2 runs (14 atoms): 8 to 75 s each on 32 vCPUs (AMD EPYC).", "HSE06 relaxation, in the main cell, 4 runs: 7 s each on one H100.", "r²SCAN relaxation, in the large cell: 64 s on 32 vCPUs (AMD EPYC).", "r²SCAN relaxation, in the large cell: 6 s on one H100.", "PBE0 relaxation, in the main cell, 2 runs: 7 s each on one H100.", "PBE0 band edges, in the primitive cell (14 atoms): 19 s on 32 vCPUs (AMD EPYC)."]}